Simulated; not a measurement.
{"formula": "HfTiMn", "space_group": "Imma", "property": "Bader charges", "method": {"name": "r²SCAN, with Bader's analysis of the density", "program": "our DFT code", "known_error": "In our tests on over 100 crystals, our DFT code's and VASP's mean charges of an element differed by 0.01 e in the median, and by about 0.3 e at most, in perchlorates, where our DFT code's match a calculation with all the electrons."}, "notes": ["A Bader charge is not an oxidation state: in a salt it's usually smaller, and in an alloy it also counts how the atoms share the space.", "Our own script averages the atoms' charges, and gives any maximum of the density on a bond between two like atoms of a non-metal or metalloid to those atoms.", "Electrons between the atoms, as in an electride, count as an atom's unless the density has a maximum there.", "The values leave out spin–orbit coupling.", "The remaining notes are on the crystal's structure and ground state.", "r²SCAN can give a metal moments that are too large, or that the real one lacks, and can choose the wrong order.", "r²SCAN's large moments on Mn made several metals' volumes over 5% too large in our tests."], "values": {"mean_charges_e": {"Hf": 0.79, "Ti": 0.44, "Mn": -1.23}, "mean_basin_volumes_Å3": {"Hf": 18.6, "Ti": 14.2, "Mn": 20.1}}, "structure": {"cell": {"a": 5.342, "b": 5.321, "c": 7.434}, "sites": [["Hf", "4e", 0, 0.25, 0.6219], ["Ti", "4a", 0, 0, 0], ["Mn", "4c", 0.25, 0.25, 0.25]], "relaxed_in": "r²SCAN", "starting_structure": "a calculated one from the Alexandria database"}, "ground_state": {"method": "r²SCAN", "program": "our DFT code", "energy_above_hull_meV_per_atom": 33, "magnetic_order": "ferrimagnetic"}, "run_times": {"this_property": ["Our DFT code, r²SCAN single point with Bader charges (6 atoms, 10×10×10 k-mesh, spin-polarised): 35 s on 16 vCPUs (AMD EPYC)."]}}